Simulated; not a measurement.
{"formula": "Ta5Fe4P4", "space_group": "I4/m", "property": "relaxed structure and formation energy", "method": {"name": "r²SCAN", "program": "dft", "known_error": "On magnetic metals in our tests, it missed measured formation enthalpies by 0.08 eV per atom and volumes by 2% on average. Its competing phases and elements may have used any of our builds. Put on one zero, their energies agreed within 0.13 meV per atom in nine of ten, but about one magnetic run in fifty ended in another state."}, "notes": ["A learned potential took the relaxation's first steps, and DFT finished it. No distortion of lower symmetry was looked for, except any that an order of spins or orbitals brings, so the crystal may be unstable against one.", "The values with spin–orbit coupling rest on a further run, with no atom moved and the spins started along c. All the others leave it out.", "The hull is built from a list of measured and predicted phases of these elements, in the same method. Most of those were relaxed by a learned potential and then loosely by DFT, which in a few left the potential's cell as it was.", "In our tests the cohesive energies of 22 transition metals missed by 0.4 eV per atom on average, and a compound carries its elements' errors in proportion.", "The states at the Fermi level are averaged over about 0.1 eV.", "A label such as Ta1 counts that element's sites, in the structure's order.", "The formation energy is relative to bcc Ta, ferromagnetic bcc Fe and black P (measured enthalpies usually start from red P or else from white P, which lies higher).", "Our list of phases has no other structure of this formula, so none was compared.", "r²SCAN puts the magnetic metals Cr, Fe and Co too low in energy beside many of their compounds, so one that has been made can seem unstable, most of all where that element is among its competing phases. In our tests, the formation energies of CoSb, Co₂P, Zr₂Co, HfCo₂, FeGe, FeSi and Cr₃Si lay about 0.1 to 0.2 eV per atom above measured ones, but those of Pt's alloys with Cr or Fe (CrPt₃, FePt, FePt₃ and Fe₃Pt) lay about as far below.", "r²SCAN can give a metal moments that are too large, or that the real one lacks, and can choose the wrong order."], "structure": {"cell": {"a": 9.993, "c": 3.492}, "sites": [["Ta", "2a", 0, 0, 0], ["Ta", "8h", 0.3032, 0.3685, 0], ["Fe", "8h", 0.1046, 0.5819, 0], ["P", "8h", 0.0556, 0.2544, 0]], "relaxed_in": "r²SCAN", "before_relaxation": {"source": "a guess, made by putting other elements into another crystal's structure, and relaxing or resizing it with learned potentials", "space_group": "I4/m", "cell": {"a": 9.875, "c": 3.516}, "sites": [["Ta", "2a", 0, 0, 0], ["Ta", "8h", 0.3019, 0.3689, 0], ["Fe", "8h", 0.104, 0.5794, 0], ["P", "8h", 0.0558, 0.2591, 0]]}}, "values": {"formation_energy_eV_per_atom": -0.672, "energy_above_hull_meV_per_atom": 29, "cohesive_energy_eV_per_atom": 6.21, "band_gap_eV": 0.0, "states_at_fermi_level_per_eV_per_atom": 0.48, "unenhanced_sommerfeld_coefficient_mJ_per_K2_per_mol_of_atoms": 1.13, "density_g_per_cm3": 11.92, "volume_Å3_per_atom": 13.41, "magnetic_order": "antiferromagnetic", "kind_of_order_is_decided_in_this_method": true, "net_moment_μB_per_formula_unit": 0.0, "formation_energy_with_spin_orbit_eV_per_atom": -0.671, "band_gap_with_spin_orbit_eV": 0.0, "states_at_fermi_level_with_spin_orbit_per_eV_per_atom": 0.48, "dimensions_of_bonding": 3, "is_polar": false, "nearest_neighbours_Å": {"Fe–P": 2.26, "Ta–P": 2.56}, "neighbours": {"Ta1": "4 P at 2.60 Å and 10 Ta (8 at 2.94 and 2 at 3.49 Å)", "Ta2": "5 P (2 at 2.56, 2 at 2.62 and 1 at 2.72 Å), 4 Fe (2 at 2.83, 1 at 2.88 and 1 at 2.91 Å) and 8 Ta at 2.94 to 3.49 Å", "Fe": "3 P (2 at 2.26 and 1 at 2.29 Å), 5 Fe (4 at 2.56 and 1 at 2.65 Å) and 4 Ta (2 at 2.83, 1 at 2.88 and 1 at 2.91 Å)", "P": "3 Fe (2 at 2.26 and 1 at 2.29 Å) and 6 Ta at 2.56 to 2.72 Å"}, "lowest_mixture_of_other_formulas": [{"formula": "TaFeP", "space_group": "Pnma", "share_of_atoms": 0.846, "formation_energy_eV_per_atom": -0.732, "structure_is_from": "the Materials Project"}, {"formula": "Ta4FeP", "space_group": "P4/nbm", "share_of_atoms": 0.154, "formation_energy_eV_per_atom": -0.525, "structure_is_from": "our own calculations"}], "energy_above_that_mixture_meV_per_atom": 29}, "notes_on_the_results": {"notes": ["Through its 4 P, Ta1 shares edges with 8 Ta, and corners with 4 Ta (Ta–P–Ta 127°) and 12 Fe. Through its 5 P, Ta2 shares edges with 8 Ta and 4 Fe, and corners with 9 Ta (Ta–P–Ta 127 to 138°) and 7 Fe. Through its 3 P, Fe shares edges with 4 Ta, and corners with 10 Ta and 6 Fe (Fe–P–Fe 69 to 101°).", "The relaxed crystal is itself among the listed phases, one built by analogy with a form of Ta₅Ni₄P₄."]}, "run_times": {"relaxation_and_ground_state": ["The learned potential PET-OMat, first guess at the structure, which DFT may not use (13 atoms): 9 s on 4 vCPUs (AMD EPYC).", "r²SCAN single point, 2 runs (13 atoms): 9 s (81 k-points, spin-polarised) and 11 s (324 k-points, light settings) on 4 vCPUs (AMD EPYC).", "r²SCAN single point, 19 runs (spin-polarised): from 6 s (13 atoms, 324 k-points, light settings) to 99 s (26 atoms, 160 k-points, light settings) on 16 vCPUs, summing to 7.2 min.", "r²SCAN relaxation, 5 runs: from 9 s (13 atoms, 324 k-points, 7 steps) to 6.5 min (26 atoms, 120 k-points, spin-polarised, 11 steps) on 16 vCPUs, summing to 9.2 min.", "r²SCAN single point with band energies (26 atoms, 252 k-points, bands at 111 k-points, spin-polarised): 40 s on 16 vCPUs (AMD EPYC).", "r²SCAN single point with density of states (26 atoms, 81 k-points, 648-point k-mesh for the density of states, spin-polarised): 43 s on 16 vCPUs (Intel Xeon).", "r²SCAN+SOC single point with density of states (26 atoms, 81 k-points, 648-point k-mesh for the density of states): 91 s on 16 vCPUs (AMD EPYC).", "Together these used 5.2 vCPU-hours."]}}